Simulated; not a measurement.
{"formula": "Cs3Tm3PaS8", "space_group": "R-3m", "property": "refractive index and optical absorption", "method": {"name": "r²SCAN+rVV10 by independent particles, moved to HSE06's gap, without excitons, local fields, phonons or spin–orbit coupling", "program": "our DFT code", "known_error": "We have no test on magnets or with 4f electrons held in the core, and in our tests on 54 other crystals with direct gaps over 1.2 eV, it missed the refractive index measured below the gap by 3% on average."}, "notes": ["Spin–orbit coupling, which is left out, splits a partly filled f shell, and may change the gap and this spectrum markedly.", "The onsets share the error of HSE06's gap. We have no test on such magnets, and in our tests on four magnetic dioxides of actinides HSE06 missed the measured gap by 0.3 eV on average.", "The remaining notes are on the crystal's structure and ground state.", "Few compounds of Pa have been made, so a missing competing phase is likelier than usual.", "Tm is calculated as trivalent, with its 4f electrons held in the core, so their moment and levels are left out. Its PAW file is pslibrary's, regenerated with an added f projector that was set by agreement with VASP.", "Tm's empty 4f level may really lie below the conduction band, and narrow the gap.", "A partly filled 5f shell has several states in r²SCAN, and a calculation can end in one that is up to 0.1 eV per atom above the lowest, with another gap and another ranking of the magnetic orders.", "r²SCAN puts the filled 5f levels of protactinium too high and the empty ones too low, so the real gap may be much wider than r²SCAN's.", "The ground state's values with spin–orbit coupling are our DFT code's without it, plus the changes that VASP finds in r²SCAN, since our DFT code can't add it with our PAW files that hold 4f electrons in the core.", "r²SCAN+rVV10 can choose the wrong magnetic order, or give one to a crystal that really has none."], "caution": "Some of these results are doubtful; see the notes after them.", "values": {"refractive_index_at_long_wavelengths": 2.09, "electronic_permittivity": 4.38, "refractive_index_at_589_nm": 2.21, "refractive_index_at_589_nm_by_polarisation": {"across c": 2.27, "along c": 2.08}, "birefringence_at_long_wavelengths": 0.089, "birefringence_at_589_nm": 0.19, "abbe_number": null, "onset_of_direct_absorption_at_1_per_μm_eV": 2.12, "onset_above_band_gap_eV": 0.4, "onset_of_direct_absorption_at_10_per_μm_eV": 4.64, "direct_absorption_at_589_nm_per_μm": 0.91, "efficiency_of_an_ideal_solar_cell_0.5_μm_thick_by_direct_absorption_percent": 13.6}, "structure": {"cell": {"a": 7.969, "c": 24.347}, "sites": [["Cs", "9d", 0.5, 0, 0.5], ["Tm", "9e", 0.5, 0, 0], ["Pa", "3a", 0, 0, 0], ["S", "6c", 0, 0, 0.2741], ["S", "18h", 0.1652, 0.8348, 0.6068]], "relaxed_in": "r²SCAN+rVV10", "starting_structure": "a calculated one from the Alexandria database"}, "ground_state": {"method": "r²SCAN+rVV10", "program": "our DFT code", "energy_above_hull_meV_per_atom": 2, "magnetic_order_without_4f_moments": "antiferromagnetic", "kind_of_order_is_decided_in_this_method": false}, "notes_on_the_results": {"notes": ["Every transition is moved up by 1.30 eV, which makes the least direct gap 1.73 eV, as in HSE06. That is also its band gap, to within 0.02 eV.", "The transition across r²SCAN+rVV10's least direct gap is forbidden or nearly so: its Kane energy 2|p|²/m is under 0.01 eV. The first transition at that point whose mean Kane energy is 1 eV or more lies 2.81 eV higher.", "Direct absorption that is under 1 per μm, but can still matter in a thick piece, begins at the least direct gap of 1.73 eV.", "Some polarisation reaches 1 per μm at 2.10 eV, and each has done so by 2.97 eV. But they don't all reach it at once until 4.30 eV. By axis, it is first reached at 2.11 eV across c and 2.97 eV along c.", "Up to 9 eV, the mean ε₂, smoothed by 0.1 eV, has peaks of 0.30 at 2.3 eV and 5.3 at 5.3 eV.", "Light of 589 nm lies above the direct gap, so the index there is the real part of a complex one, which we haven't tested and which can change fast with the wavelength. The mean index doesn't rise from 656 nm to 486, where it is 2.17 and 2.14, so it has no Abbe number.", "Sunlight (AM1.5G) offers 21.9 mA/cm² above the band gap of 1.72 eV, of which a film 500 nm thick on a mirror, with no reflection at its front, absorbs 10.5. With only the radiative loss of a perfect absorber with that gap, a film's efficiency would be 13.6%. That is as uncertain as the absorption near the edge.", "The shift exceeds the gap that it corrects, so the strength of the absorption near the edge is uncertain. Where that absorption is strong, the index is uncertain too, even at long wavelengths. In a magnet one shift for all transitions is crude, and those within an ion's own shell, which colour many such crystals, are missing. With Pa, spin–orbit coupling could lower the edge by anything from almost nothing to about 1.2 eV, and no value from this spectrum is corrected for that. If p, d or f levels of Pa form a band edge, spin–orbit coupling mixes them, which can brighten a weak or forbidden transition, though not one that parity forbids, and can shrink the spread between polarisations. The 4f electrons of Tm are held in the core, so every transition from or to them is missing, and the real crystal can absorb light below these onsets. r²SCAN+rVV10 misplaces the f levels of Pa, so the transitions from or to them are unreliable.", "The order of its spins splits polarisations that the given structure makes alike, so the spread of the onsets is unsure, and the birefringence may owe something to that order.", "The remaining notes are on the crystal's structure and ground state.", "The ground state's moments on protactinium are the spins alone, without the orbital moments that spin–orbit coupling brings. The real moments on protactinium, and their order, may be quite different, or they may vanish.", "The magnetic order is undecided, since the lowest states are too close to rank with confidence. The spins lie 8.0 Å or more apart and hardly couple, so they would be paramagnetic at all but the lowest temperatures.", "The gap depends on the order: in r²SCAN+rVV10 and on the same k-points, another state, with a net moment of 1.0 μB per formula unit, has a gap that is 0.06 eV narrower.", "The ground state's band edges weren't searched for again with spin–orbit coupling, so its gap with that may be too wide."]}, "run_times": {"this_property": ["Our DFT code, HSE06 single point with band energies, 2 runs (30 atoms, 8 k-points, bands at 5 k-points, spin-polarised): 12 to 13 min each on 32 vCPUs (Intel Xeon).", "Our DFT code, PBEsol+U single point, 2 runs (30 atoms, 4 k-points, spin-polarised): 38 to 72 s each on 4 vCPUs (Intel Xeon).", "Our DFT code, PBEsol+U search for the lowest filling of the orbitals (30 atoms, 4 k-points, spin-polarised, light settings): 50 s on 4 vCPUs (Intel Xeon).", "Our DFT code, r²SCAN+rVV10 single point with independent-particle optics, 2 runs (30 atoms, 54 k-points, spin-polarised): 2.0 min (1 k-point for the optics, 93 empty bands) and 4.0 h (210 empty bands, k·p interpolation between the k-points) on 16 vCPUs (Intel Xeon).", "Together these used 78 vCPU-hours."]}}